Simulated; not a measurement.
{"material": "amorphous SiO₂/largely crystalline HfO₂ with an oxide layer of 50% Nd and 50% U, at 3.6×10¹⁴ cations/cm²", "family": "thinner and thicker dipole layers between amorphous silica and largely crystalline hafnia", "design": {"dopant": "U", "codopant": "Nd", "share": 50, "cations": 4}, "added_cations_1e14_per_cm2": {"Nd": 1.81, "U": 1.81}, "method": "Learned potentials made this structure. NEP89 quenched the two films, and PET-MAD relaxed them, and then, with every mass set to 25 u, melted the middle of the stack at 5000 K, held it at 3200 K for 4.5 ps, cooled it to 1400 K in 9 ps and then to 100 K, and relaxed it. r²SCAN in our DFT code at 500 eV (PAW, Γ point, dipole correction) then relaxed it for up to 12 steps, towards 0.12 eV/Å. Atoms tagged 0 stayed where the potentials put them, and those tagged 2 moved as one body. The undoped stacks' and crystalline oxides' values were calculated beforehand in our DFT code, with the same PAW files. A threshold shift is the vacuum step of a blank, which is the same stack with a layer of HfO₂, less this stack's. The learned potential is poor for open 4f shells, so it melted La in place of Nd, and only the DFT relaxation tells the two apart. There Nd is trivalent, with its 4f electrons held in the core, so their levels are left out of the gap. The blank's layer has as many cations as this one. What HSE06 adds to the blank is taken from a blank with eight. No cell was tested for whether bonds still join the silica to the hafnia.", "check_against_measurements": "At this dose the method failed its check. With La, Al and Y, mean shifts from the blank were 0.165 V off, where predicting no shift gives 0.166, though the three came out in the measured order. From the stack with no layer, which wasn't the check's zero, they were 0.05 V off. The measured values were interpolated or scaled from other doses, and the other elements and quantities are unchecked at this one. No measured shift was compared for Nd. No measured shift was compared for U.", "limits": "There is no silicon channel, gate metal or fixed charge, and the layer was put at the interface by hand. The potentials have no explicit long-range electrostatics. PET-MAD's energies favour large dipoles more than r²SCAN's do, so it probably exaggerates differences between layers. The slab's free faces can set its gap. The melt's height is fixed by an assumed volume for each oxide, which the added thickness mostly repeats.", "note": "This is one small glass. Its step scatters from glass to glass by 0.6 to 1.2 V, depending on the layer, so only the mean of many is a prediction. A state's shares are as our DFT code divides it among the atoms, and another division would give other shares.", "caution": "Some of these results are doubtful; see the notes after them.", "zero_of_the_shifts": "The blank only adds HfO₂ to HfO₂, which should shift nothing, yet its vacuum step lies 0.21 ± 0.05 V from that of the stack with no layer, for an unknown cause. So the zero of these shifts is unsure by about that much, and those from the blank were mostly more negative than the measured ones.", "threshold_shift_of_all_cells_V": {"mean": -0.228, "standard_error": 0.063, "cells": 125, "mean_from_the_stack_with_no_layer": -0.016}, "r2SCAN": {"vacuum_step_hafnia_less_silica_eV": -0.356, "slab_gap_eV": 1.286, "highest_filled_state_shares": {"O": 0.95, "Si": 0.0, "Hf": 0.05, "Nd": 0.0, "U": 0.0}, "lowest_empty_state_shares": {"O": 0.1, "Si": 0.0, "Hf": 0.0, "Nd": 0.0, "U": 0.9}, "threshold_shift_V": -0.987, "largest_force_left_eV_per_angstrom": 0.276, "dopants": {"Nd": {"effective_coordination_number": 5.96, "oxygen_bond_angstrom": 2.371, "share_of_its_oxygens_on_Si": 0.23, "share_of_its_oxygens_on_Hf": 0.77}, "U": {"effective_coordination_number": 3.48, "oxygen_bond_angstrom": 1.926, "share_of_its_oxygens_on_Si": 0.12, "share_of_its_oxygens_on_Hf": 0.62}}, "Si_O_Si_bridges": 45, "oxygens_on_one_Si": 6, "O_O_bonds": 0}, "structure_from_the_learned_potentials": {"cell_angstrom": [10.5, 10.5, 28.0], "elements": "O O O O O Si Si O Si Si Si O Si Si O O O Si O Si Si O O Si Si Si O O O O O Si O O O O O O O O Si O O O Si O O O O O O O O Si O O O Si Si O Si Si Si O Si O Si O O O O O Hf O O O Hf O Hf O O O O O O O Hf O O O Hf Hf O O O O Hf O O O O O O Hf Hf O Hf O Hf O O Hf O O Hf Hf O O Hf O Hf O Hf O Hf O Hf O O Hf O Hf O O Hf O O O O O O O Hf Hf O Nd O O O U O U O O O O Nd", "tags": "1010110000001111001011010011000100110011101000010101110010110100101101102112222212121122122122212121111111122221112221122112111222121212212112111111111111111", "positions_angstrom": [[9.72, 7.574, 10.197], [6.463, 9.793, 5.144], [8.374, 6.419, 12.078], [7.145, 3.904, 5.525], [6.782, 4.499, 12.129], [9.384, 0.839, 8.93], [5.062, 9.721, 5.982], [4.737, 3.018, 6.068], [2.286, 0.317, 6.061], [1.471, 7.931, 7.33], [6.609, 5.971, 8.417], [3.157, 4.156, 7.798], [1.922, 5.494, 11.737], [9.572, 6.184, 11.001], [1.343, 8.196, 8.917], [2.793, 5.53, 15.006], [5.326, 6.929, 8.042], [5.747, 4.28, 6.259], [2.101, 4.14, 12.565], [3.699, 2.698, 7.258], [0.35, 8.733, 10.064], [4.788, 3.239, 10.917], [3.79, 0.089, 5.426], [5.586, 3.439, 12.305], [8.681, 3.822, 6.093], [6.807, 9.943, 8.411], [10.112, 10.133, 9.74], [3.902, 8.734, 11.043], [4.597, 8.189, 5.872], [6.177, 4.528, 7.81], [0.676, 4.201, 8.437], [4.031, 2.128, 10.008], [8.748, 3.639, 7.712], [8.982, 10.395, 5.205], [0.372, 5.933, 11.912], [6.778, 6.035, 10.006], [1.889, 9.407, 6.773], [8.011, 6.479, 7.696], [9.727, 2.262, 9.646], [7.755, 0.676, 8.93], [2.152, 4.099, 9.089], [4.516, 2.015, 8.476], [6.489, 2.104, 12.612], [9.978, 0.842, 7.421], [9.97, 1.032, 5.805], [5.452, 10.163, 7.521], [8.366, 7.775, 5.382], [2.487, 2.688, 9.877], [2.732, 6.909, 7.078], [2.748, 6.787, 12.301], [0.962, 0.732, 5.197], [2.984, 9.031, 13.522], [4.336, 0.689, 10.653], [2.677, 8.421, 12.05], [9.45, 2.54, 5.446], [2.49, 1.681, 6.935], [5.765, 6.95, 12.353], [7.912, 9.303, 5.723], [5.122, 9.777, 10.909], [6.187, 9.31, 9.773], [9.066, 6.73, 6.436], [6.822, 6.052, 11.631], [4.341, 6.862, 6.733], [4.889, 5.607, 5.828], [6.101, 0.651, 13.35], [9.337, 5.275, 5.755], [9.717, 3.748, 8.992], [5.986, 9.951, 12.275], [0.046, 7.358, 6.767], [2.307, 5.297, 10.169], [9.297, 4.88, 10.074], [7.828, 9.237, 7.357], [9.605, 9.19, 21.316], [1.311, 5.037, 17.981], [7.084, 9.446, 18.141], [0.218, 0.44, 21.037], [6.937, 7.439, 22.407], [5.786, 2.19, 22.846], [4.346, 2.188, 21.327], [2.977, 9.181, 22.789], [9.011, 7.85, 16.956], [0.533, 5.69, 22.852], [1.741, 2.016, 17.976], [5.786, 5.693, 22.846], [9.536, 2.069, 19.231], [4.19, 0.566, 17.028], [6.938, 3.94, 22.412], [2.976, 5.684, 22.8], [4.304, 9.364, 19.098], [0.219, 3.938, 21.04], [9.603, 2.19, 21.319], [1.116, 5.573, 16.11], [2.94, 0.438, 20.841], [5.466, 3.938, 21.03], [2.977, 2.18, 22.805], [6.358, 4.15, 17.845], [9.604, 5.69, 21.315], [7.373, 0.587, 14.33], [0.534, 2.187, 22.856], [4.666, 0.987, 13.969], [9.501, 5.35, 15.593], [1.618, 9.384, 18.553], [9.493, 9.134, 19.177], [2.822, 3.625, 14.302], [0.758, 1.708, 16.247], [0.635, 7.502, 15.732], [0.298, 9.02, 17.161], [5.467, 7.436, 21.021], [4.349, 5.686, 21.326], [2.943, 7.426, 20.841], [8.225, 2.193, 22.784], [8.164, 7.585, 18.74], [6.522, 2.827, 15.588], [3.956, 5.41, 19.202], [1.686, 7.435, 22.426], [1.684, 3.935, 22.432], [8.194, 3.94, 20.827], [9.468, 2.526, 13.414], [5.01, 5.6, 17.622], [8.193, 0.444, 20.827], [6.934, 0.44, 22.41], [9.191, 5.893, 19.117], [2.912, 0.308, 18.723], [8.225, 9.19, 22.777], [2.666, 3.819, 18.736], [4.143, 2.211, 19.149], [5.303, 8.808, 17.461], [2.941, 3.927, 20.848], [0.535, 9.187, 22.853], [4.35, 9.186, 21.318], [9.804, 0.259, 17.062], [1.686, 0.436, 22.428], [4.993, 9.174, 15.468], [0.222, 7.44, 21.032], [5.367, 2.355, 17.439], [5.786, 9.19, 22.84], [8.226, 5.694, 22.779], [6.307, 7.036, 18.197], [8.196, 7.438, 20.825], [4.194, 7.164, 16.739], [8.78, 8.703, 14.14], [5.464, 0.44, 21.025], [8.485, 0.42, 18.654], [3.399, 10.393, 15.038], [4.691, 3.906, 13.552], [8.606, 3.874, 18.249], [1.252, 8.859, 11.416], [1.552, 10.226, 16.022], [1.096, 3.651, 15.515], [8.068, 2.628, 14.524], [2.371, 1.71, 14.839], [8.841, 7.077, 14.895], [9.337, 2.565, 16.186], [7.029, 1.67, 18.15], [3.87, 3.849, 17.026], [6.941, 6.51, 15.144], [4.625, 7.074, 14.308]]}, "structure_after_r2SCAN": {"cell_angstrom": [10.5, 10.5, 28.0], "elements": "O O O O O Si Si O Si Si Si O Si Si O O O Si O Si Si O O Si Si Si O O O O O Si O O O O O O O O Si O O O Si O O O O O O O O Si O O O Si Si O Si Si Si O Si O Si O O O O O Hf O O O Hf O Hf O O O O O O O Hf O O O Hf Hf O O O O Hf O O O O O O Hf Hf O Hf O Hf O O Hf O O Hf Hf O O Hf O Hf O Hf O Hf O Hf O O Hf O Hf O O Hf O O O O O O O Hf Hf O Nd O O O U O U O O O O Nd", "tags": "1010110000001111001011010011000100110011101000010101110010110100101101102112222212121122122122212121111111122221112221122112111222121212212112111111111111111", "positions_angstrom": [[9.718, 7.48, 10.257], [6.463, 9.793, 5.144], [8.347, 6.261, 12.095], [7.145, 3.904, 5.525], [6.732, 4.349, 12.001], [9.388, 0.801, 8.933], [5.062, 9.721, 5.982], [4.737, 3.018, 6.068], [2.286, 0.317, 6.061], [1.471, 7.931, 7.33], [6.609, 5.971, 8.417], [3.157, 4.156, 7.798], [1.917, 5.296, 11.777], [9.57, 6.073, 11.034], [1.315, 8.165, 8.911], [2.576, 5.34, 14.966], [5.326, 6.929, 8.042], [5.747, 4.28, 6.259], [2.155, 3.952, 12.586], [3.699, 2.698, 7.258], [0.318, 8.658, 10.068], [4.715, 3.008, 11.013], [3.79, 0.089, 5.426], [5.57, 3.301, 12.354], [8.681, 3.822, 6.093], [6.807, 9.943, 8.411], [10.079, 10.061, 9.731], [3.886, 8.533, 10.935], [4.597, 8.189, 5.872], [6.177, 4.528, 7.81], [0.676, 4.201, 8.437], [3.966, 2.008, 9.994], [8.748, 3.639, 7.712], [8.982, 10.395, 5.205], [0.356, 5.736, 11.933], [6.768, 6.034, 10.002], [1.889, 9.407, 6.773], [8.011, 6.479, 7.696], [9.753, 2.223, 9.64], [7.756, 0.671, 8.932], [2.148, 4.043, 9.08], [4.516, 2.015, 8.476], [6.483, 1.965, 12.693], [9.978, 0.842, 7.421], [9.97, 1.032, 5.805], [5.452, 10.163, 7.521], [8.366, 7.775, 5.382], [2.439, 2.596, 9.812], [2.732, 6.909, 7.078], [2.733, 6.622, 12.288], [0.962, 0.732, 5.197], [2.996, 8.849, 13.416], [4.175, 0.507, 10.523], [2.673, 8.24, 11.966], [9.45, 2.54, 5.446], [2.49, 1.681, 6.935], [5.769, 6.807, 12.419], [7.912, 9.303, 5.723], [5.04, 9.658, 10.84], [6.186, 9.273, 9.75], [9.066, 6.73, 6.436], [6.781, 5.928, 11.62], [4.341, 6.862, 6.733], [4.889, 5.607, 5.828], [5.971, 0.52, 13.363], [9.337, 5.275, 5.755], [9.725, 3.71, 8.983], [5.84, 9.885, 12.23], [0.046, 7.358, 6.767], [2.315, 5.188, 10.2], [9.26, 4.812, 10.068], [7.828, 9.237, 7.357], [9.345, 8.829, 21.154], [1.126, 4.725, 17.74], [6.856, 9.074, 18.088], [-0.042, 0.079, 20.874], [6.677, 7.078, 22.245], [5.525, 1.829, 22.684], [4.086, 1.827, 21.164], [2.717, 8.82, 22.627], [8.755, 7.482, 16.78], [0.273, 5.329, 22.69], [1.537, 1.688, 17.786], [5.526, 5.332, 22.684], [9.27, 1.702, 19.099], [3.956, 0.2, 16.934], [6.677, 3.579, 22.25], [2.716, 5.323, 22.638], [4.034, 9.035, 18.97], [-0.041, 3.577, 20.878], [9.342, 1.829, 21.157], [0.803, 5.249, 15.889], [2.68, 0.077, 20.679], [5.206, 3.577, 20.868], [2.717, 1.819, 22.643], [6.013, 3.752, 17.866], [9.344, 5.329, 21.153], [7.183, 0.337, 14.409], [0.274, 1.826, 22.694], [4.56, 0.878, 14.012], [9.171, 4.968, 15.235], [1.377, 9.053, 18.24], [9.284, 8.784, 18.988], [2.835, 3.41, 14.397], [0.56, 1.397, 15.985], [0.266, 7.167, 15.425], [0.031, 8.721, 16.871], [5.207, 7.075, 20.859], [4.088, 5.325, 21.164], [2.683, 7.065, 20.678], [7.964, 1.832, 22.622], [7.937, 7.229, 18.592], [6.584, 2.745, 15.501], [3.735, 5.032, 18.979], [1.425, 7.074, 22.263], [1.424, 3.574, 22.27], [7.933, 3.579, 20.665], [9.748, 1.407, 14.133], [4.801, 5.29, 17.407], [7.933, 0.083, 20.665], [6.674, 0.079, 22.248], [8.966, 5.528, 18.955], [2.636, -0.03, 18.581], [7.964, 8.829, 22.615], [2.426, 3.492, 18.543], [3.926, 1.89, 18.969], [5.078, 8.485, 17.369], [2.681, 3.566, 20.686], [0.274, 8.826, 22.691], [4.09, 8.825, 21.156], [9.541, -0.047, 16.822], [1.426, 0.075, 22.266], [4.846, 8.903, 15.372], [-0.039, 7.079, 20.869], [5.132, 2.01, 17.312], [5.526, 8.829, 22.677], [7.965, 5.333, 22.617], [6.062, 6.672, 18.104], [7.935, 7.077, 20.662], [3.946, 6.906, 16.648], [8.24, 8.403, 14.186], [5.204, 0.079, 20.862], [8.273, 0.059, 18.485], [3.259, 10.166, 14.968], [4.687, 3.815, 13.59], [8.22, 3.514, 18.282], [1.244, 8.748, 11.401], [1.312, 9.908, 15.722], [0.89, 3.374, 15.246], [8.159, 2.189, 14.69], [2.301, 1.487, 14.828], [8.459, 6.73, 14.748], [9.221, 2.47, 16.396], [6.835, 1.27, 17.83], [3.662, 3.485, 16.694], [6.55, 6.181, 15.256], [4.434, 6.861, 14.274]]}, "notes_on_the_results": {"known_limit": "Where our DFT code holds a lanthanide's 4f shell in the core, it uses pslibrary's PAW files with an added f projector. That projector was set by agreement with VASP, so a repeat in VASP isn't wholly independent. "}, "run_times": ["melt and quench of 2 cells with the learned potential PET-MAD, 64 runs (157 atoms): 1,991 to 5,179 s each on 4 vCPUs (AMD EPYC, Intel Xeon).", "r²SCAN relaxation in our DFT code, 126 runs (157 atoms): 367 to 2,082 s each on 16 vCPUs (AMD EPYC, Intel Xeon).", "HSE06 single point in our DFT code, 4 runs (157 atoms): 545 to 947 s each on 16 vCPUs (AMD EPYC)."]}